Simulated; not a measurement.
{"formula": "BaLa2Ti3O10", "space_group": "Cmcm", "property": "band gap under pressure", "method": {"name": "r²SCAN, from cells of slightly less and more volume with the shape and atoms relaxed, at 0 K", "program": "dft", "known_error": "In our tests of r²SCAN on nine mostly stiff crystals without moments, the gap's dE/d ln V was on average 1.0 eV from the measured one and its dE/dP 7 meV per GPa, though a soft crystal's error per GPa can be many times that."}, "notes": ["The remaining notes are on the crystal's structure and ground state.", "The gap in r²SCAN is typically 20 to 30% too narrow, by our tests."], "caution": "Some of these results are doubtful; see the notes after them.", "values": {"gap_slope_with_pressure_meV_per_GPa": -3.4, "gap_slope_with_log_volume_eV": 0.45, "least_direct_gap_slope_with_log_volume_eV": 0.69, "hydrostatic_bulk_modulus_GPa": 132}, "structure": {"cell": {"a": 3.914, "b": 28.37, "c": 7.679}, "sites": [["Ba", "4c", 0, 0.2589, 0.25], ["La", "4c", 0, 0.4266, 0.25], ["La", "4c", 0, 0.579, 0.25], ["Ti", "4a", 0, 0, 0], ["Ti", "8f", 0, 0.1473, 0.5039], ["O", "4b", 0, 0.5, 0], ["O", "4c", 0, 0.1456, 0.25], ["O", "4c", 0, 0.875, 0.25], ["O", "4c", 0, 0.9865, 0.25], ["O", "8f", 0, 0.0669, 0.0424], ["O", "8f", 0, 0.2081, 0.5433], ["O", "8f", 0, 0.367, 0.0064]], "relaxed_in": "r²SCAN", "starting_structure": "a calculated one from the Materials Project"}, "ground_state": {"method": "r²SCAN", "program": "dft", "energy_above_hull_meV_per_atom": 0, "band_gap_eV": 2.53, "magnetic_order": "none"}, "notes_on_the_results": {"notes": ["With 2% less and more volume (steps of 0.02 in ln V), and the shape and atoms relaxed, the pressure changes by +2.78 and −2.49 GPa, which is a bulk modulus of 132 GPa. Each 1% of volume changes a by 0.17%, b by 0.66% and c by 0.17%.", "The r²SCAN gap changes by −12 meV when squeezed and by +6 meV when stretched, so dE/d ln V is 0.45 eV and dE/dP is −3.4 meV per GPa. The two sides differ, so that slope is rough.", "The least direct gap changes by −15 meV when squeezed and by +12 meV when stretched, so its dE/d ln V is 0.69 eV and its dE/dP is −5.2 meV per GPa.", "A slope of under 1 eV in the volume is within the method's error, so even its sign is unsure."]}, "run_times": {"this_property": ["r²SCAN relaxation in a fixed cell, 6 runs (32 atoms, 120 k-points): from 27 s (1 step) to 76 s (4 steps) on 16 vCPUs, summing to 5.7 min.", "r²SCAN single point with band energies, 3 runs (32 atoms, 36 k-points, bands at 31 k-points): 16 to 18 s each on 16 vCPUs (AMD EPYC), summing to 51 s.", "Together these used 1.8 vCPU-hours."]}}